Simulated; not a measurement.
{"formula": "Sr2IrAgC", "space_group": "P4/mmm", "property": "electric field gradients and quadrupole couplings", "method": {"name": "r²SCAN", "program": "dft", "known_error": "These runs use's own PAW data, which differ from the ground state's."}, "notes": ["The gradients are for atoms at rest. Vzz is the tensor's principal value of largest size. A coupling is the size of eQVzz/h, for the isotope's tabulated quadrupole moment Q (Stone, IAEA, INDC(NDS)-0833, 2021).", "Spin–orbit coupling is left out, which can move the gradients at and beside Ir. In our tests it moved some heavy elements' by next to nothing, and Bi's in Bi₂Se₃ by over half."], "caution": "Some of these results are doubtful; see the notes after them.", "values": {"sites": {"Sr": {"Vzz_1e21_V_per_m2": -12.8, "asymmetry": 0.17, "isotope": "87Sr", "quadrupole_coupling_size_MHz": 94.3, "highest_NQR_line_MHz": 15.7}, "Ir": {"Vzz_1e21_V_per_m2": -89.8, "asymmetry": 0.0, "Vzz_axis": "along c (towards a neighbouring C)", "isotope": "191Ir", "quadrupole_coupling_size_MHz": 1771, "highest_NQR_line_MHz": 886}, "Ag": {"Vzz_1e21_V_per_m2": -1.79, "asymmetry": 0.0}, "C": {"Vzz_1e21_V_per_m2": -5.57, "asymmetry": 0.0}}}, "structure": {"cell": {"a": 5.514, "c": 3.848}, "sites": [["Sr", "2e", 0, 0.5, 0.5], ["Ir", "1a", 0, 0, 0], ["Ag", "1c", 0.5, 0.5, 0], ["C", "1b", 0, 0, 0.5]], "relaxed_in": "r²SCAN", "starting_structure": "a calculated one from the Alexandria database"}, "ground_state": {"method": "r²SCAN", "program": "dft", "energy_above_hull_meV_per_atom": 13, "magnetic_order": "none"}, "notes_on_the_results": {"notes": ["By Löwdin's projections in the DFT code, Ir's d orbitals hold 7.83 electrons, and dxy + dx²−y² − (dxz + dyz)/2 − dz² is +0.78, with z along the axis of Vzz. These counts move charge from anions to cations, so they compare only between sites with like neighbours, and to about 0.03 electron. A positive imbalance makes Vzz more positive, but uneven p orbitals, which aren't counted, often outweigh it.", "The gradient at Ir is less sure than the known error says.", "At Sr, Ag and C, a coarser mesh of k-points may change the gradient by up to a quarter, or by 0.04 × 10²¹ V/m² where it is small."]}, "run_times": {"this_property": ["r²SCAN single point with electric field gradients (5 atoms, 3,388 k-points): 29 s on 4 vCPUs (Intel Xeon).", "r²SCAN single point with electric field gradients on a coarser k-mesh as a check (5 atoms, 1,536 k-points): 48 s on 4 vCPUs (Intel Xeon).", "r²SCAN single point (5 atoms, 784 k-points): 14 s on 4 vCPUs (AMD EPYC).", "Together these used 6.1 vCPU-minutes."]}}